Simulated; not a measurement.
{"material": "amorphous Ti₀.₉P₀.₁O₂.₀₅ on InP", "family": "amorphous insulators on silicon, germanium and other cubic channels", "design": {"channel": "InP", "host": "Ti", "guest": "P", "share": 0.1, "nitrogen": 0}, "what": "one periodic stack of amorphous Ti₀.₉P₀.₁O₂.₀₅ and InP(001), with two interfaces", "formula": "In48Ti40O102P44", "method": "A stack is periodic, with two abrupt interfaces on InP(001), and has no native oxide, interlayer, hydrogen or fixed charge. Both of the channel's faces end in In. The insulator has just enough extra anions to take the electrons of the faces' cut bonds. The insulator was melted and quenched between the faces by the learned potential PET-MAD, with every mass set to 25 u, under restraints that keep the channel whole, its back bonds free of anions, the anions apart and the film unpolarised. Then r²SCAN relaxed it for up to about eight steps at one k-point, with the channel's inner planes held, and lined up the two sides by the potentials at their atoms. The insulator's edges are medians over 6 cells of the glass alone, which PET-MAD quenched and r²SCAN relaxed. They are from PBE0 with 1/ε∞ of exact exchange, in one snapshot of PET-MAD's zero-point and 300 K vibrations. The channel's edges are HSE06's at r²SCAN's lattice, with the valence edge raised as spin–orbit coupling raises r²SCAN's. The code is our DFT code, but for the channel's lattice and spin–orbit shift and the glass's ε∞, which are VASP's.", "check_against_measurements": {"summary": "This method failed its check, against internal photoemission from one group on 12 channels and photoemission from seven groups on silicon. Between channels, a change in the insulator's conduction edge over the channel's valence edge was 0.68 eV off (root mean square), where 0.5 was allowed and predicting no change gives 0.70. A change of insulator was 0.69 eV off for electrons, against 0.64, and 0.87 for holes, against 0.92. Without silica, both were about twice as far off as predicting no change. Against internal photoemission, the conduction edges of insulators other than silica lay 0.5 eV too low on silicon, on average, and 0.5 eV too high on germanium. Barriers for holes were 0.7 eV too high on average, and Al₂O₃'s and HfO₂'s on silicon 0.9 to 2.3 eV too high. Nine of the alloy channels weren't compared, SiGe among them. The channel's gap, which the barrier for electrons subtracts, is unchecked, as are the density, the permittivity and the bonds.", "properties": {}}, "caveats": ["The potential feels no long-range field, and it sets where the ions near the interface end up, and so the interface's dipole. Melting eight pairs again in r²SCAN moved their mean barriers by up to 0.7 eV, and the standard errors leave that out.", "A stack has a gap if r²SCAN gives it over 0.3 eV at its one k-point. The others are averaged in, and the mean is unsound if they are the majority.", "By our own rule, a cell is partly crystallised if its cations' strongest Bragg peak is over half a perfect crystal's. Glassy ones have 0.15 to 0.4 of it, and some lie between.", "The hybrid's gaps of these glasses can miss those of real films by about 2 eV either way. Silica's is 9.9 eV against a measured 8.9 (Afanas'ev and Stesmans, 2000)."], "this_stack": {"electron_barrier_ev": 1.522, "hole_barrier_ev": 2.26, "r2scan_gap_at_one_k_point_ev": 1.763}, "mean_of_all_stacks": {"electron_barrier_ev": 1.462, "hole_barrier_ev": 2.32, "percent_with_a_gap": 100.0}, "partly_crystallised": false, "strongest_bragg_peak_of_the_cations": 0.182, "mean_atom_of_the_channel_faces": {"bonds_to_insulator_anions": 2.375, "bonds_to_insulator_cations": 0.188, "bonds_along_the_face": 0.0, "share_with_under_four_bonds": 0.0}, "largest_force_left_ev_angstrom": 0.125, "quench_ps": 14.1, "structure_from_learned_potential": {"lattice_angstrom": [[11.81, 0.0, 0.0], [0.0, 11.81, 0.0], [0.0, 0.0, 30.996]], "sites_fractional": [["In", 0.9754, 0.9909, 0.4729], ["In", 0.2886, 0.2683, 0.4885], ["In", 0.0206, 0.4976, 0.4799], ["In", 0.2209, 0.7447, 0.4629], ["In", 0.5179, 0.0255, 0.4772], ["In", 0.7461, 0.268, 0.4743], ["In", 0.5048, 0.514, 0.4814], ["In", 0.7626, 0.7365, 0.4793], ["P", 0.1356, 0.3588, 0.4349], ["P", 0.3754, 0.129, 0.4312], ["P", 0.1101, 0.8884, 0.4222], ["P", 0.3712, 0.623, 0.4296], ["P", 0.6177, 0.3872, 0.4271], ["P", 0.8641, 0.1308, 0.4274], ["P", 0.6283, 0.8713, 0.4358], ["P", 0.8849, 0.6167, 0.4277], ["In", 0.0015, 0.2491, 0.3824], ["In", 0.2543, 0.0062, 0.381], ["In", 0.9946, 0.7467, 0.3791], ["In", 0.2469, 0.4929, 0.3824], ["In", 0.5009, 0.2516, 0.3818], ["In", 0.7447, 0.9969, 0.3817], ["In", 0.5008, 0.7519, 0.3831], ["In", 0.7515, 0.5014, 0.3811], ["P", 0.125, 0.125, 0.3334], ["P", 0.375, 0.375, 0.3334], ["P", 0.125, 0.625, 0.3334], ["P", 0.375, 0.875, 0.3334], ["P", 0.625, 0.125, 0.3334], ["P", 0.875, 0.375, 0.3334], ["P", 0.625, 0.625, 0.3334], ["P", 0.875, 0.875, 0.3334], ["In", 0.0, 0.0, 0.2858], ["In", 0.25, 0.25, 0.2858], ["In", 0.0, 0.5, 0.2858], ["In", 0.25, 0.75, 0.2858], ["In", 0.5, 0.0, 0.2858], ["In", 0.75, 0.25, 0.2858], ["In", 0.5, 0.5, 0.2858], ["In", 0.75, 0.75, 0.2858], ["P", 0.125, 0.375, 0.2381], ["P", 0.375, 0.125, 0.2381], ["P", 0.125, 0.875, 0.2381], ["P", 0.375, 0.625, 0.2381], ["P", 0.625, 0.375, 0.2381], ["P", 0.875, 0.125, 0.2381], ["P", 0.625, 0.875, 0.2381], ["P", 0.875, 0.625, 0.2381], ["In", 0.0, 0.25, 0.1905], ["In", 0.25, 0.0, 0.1905], ["In", 0.0, 0.75, 0.1905], ["In", 0.25, 0.5, 0.1905], ["In", 0.5, 0.25, 0.1905], ["In", 0.75, 0.0, 0.1905], ["In", 0.5, 0.75, 0.1905], ["In", 0.75, 0.5, 0.1905], ["P", 0.125, 0.125, 0.1429], ["P", 0.375, 0.375, 0.1429], ["P", 0.125, 0.625, 0.1429], ["P", 0.375, 0.875, 0.1429], ["P", 0.625, 0.125, 0.1429], ["P", 0.875, 0.375, 0.1429], ["P", 0.625, 0.625, 0.1429], ["P", 0.875, 0.875, 0.1429], ["In", 0.9925, 0.0078, 0.0963], ["In", 0.2455, 0.251, 0.0948], ["In", 0.0035, 0.4963, 0.0954], ["In", 0.2528, 0.749, 0.0942], ["In", 0.4944, 0.003, 0.0963], ["In", 0.7498, 0.2523, 0.0953], ["In", 0.4972, 0.5058, 0.0962], ["In", 0.7491, 0.75, 0.0936], ["P", 0.123, 0.3713, 0.0436], ["P", 0.3658, 0.1216, 0.0463], ["P", 0.1226, 0.883, 0.0526], ["P", 0.3783, 0.6254, 0.0435], ["P", 0.6259, 0.3856, 0.0515], ["P", 0.8745, 0.1321, 0.0463], ["P", 0.62, 0.8859, 0.0488], ["P", 0.8672, 0.6075, 0.0498], ["In", 0.9635, 0.2837, 0.9936], ["In", 0.2166, 0.0168, 0.0001], ["In", 0.0028, 0.74, 0.0148], ["In", 0.2863, 0.4632, 0.0006], ["In", 0.5097, 0.2446, 0.0096], ["In", 0.7322, 0.0229, 0.9992], ["In", 0.5117, 0.7522, 0.999], ["In", 0.724, 0.5066, 0.9924], ["O", 0.1165, 0.6706, 0.6834], ["Ti", 0.6125, 0.1454, 0.5634], ["P", 0.9047, 0.9351, 0.6361], ["O", 0.4808, 0.2549, 0.6747], ["P", 0.2392, 0.8493, 0.5481], ["O", 0.1082, 0.8666, 0.5444], ["O", 0.5257, 0.4212, 0.8495], ["O", 0.8345, 0.8359, 0.6194], ["O", 0.4107, 0.816, 0.7569], ["O", 0.7598, 0.7885, 0.8858], ["O", 0.2668, 0.6935, 0.9152], ["O", 0.047, 0.4408, 0.6464], ["O", 0.7247, 0.2672, 0.7981], ["O", 0.0126, 0.7955, 0.7485], ["Ti", 0.3192, 0.817, 0.8071], ["O", 0.4253, 0.5538, 0.5429], ["Ti", 0.5309, 0.1031, 0.8886], ["O", 0.3349, 0.4542, 0.6759], ["Ti", 0.7959, 0.1557, 0.6873], ["O", 0.8274, 0.2818, 0.6547], ["O", 0.9796, 0.281, 0.5864], ["O", 0.4886, 0.0382, 0.9399], ["Ti", 0.9214, 0.1463, 0.567], ["O", 0.3528, 0.3149, 0.8941], ["O", 0.8361, 0.4865, 0.591], ["O", 0.2818, 0.1622, 0.5431], ["O", 0.0906, 0.1118, 0.9706], ["O", 0.8763, 0.1838, 0.7347], ["Ti", 0.7732, 0.7531, 0.9457], ["O", 0.4263, 0.3618, 0.5068], ["Ti", 0.0194, 0.7491, 0.8031], ["O", 0.3001, 0.2193, 0.8076], ["O", 0.7451, 0.5345, 0.846], ["O", 0.3743, 0.8306, 0.8613], ["O", 0.944, 0.0121, 0.5991], ["O", 0.2638, 0.9537, 0.7923], ["O", 0.5254, 0.1833, 0.8272], ["Ti", 0.4884, 0.7937, 0.7029], ["Ti", 0.4405, 0.4926, 0.804], ["Ti", 0.9146, 0.3781, 0.6227], ["O", 0.7593, 0.3166, 0.8783], ["Ti", 0.6233, 0.2985, 0.8416], ["O", 0.8387, 0.01, 0.6678], ["Ti", 0.2723, 0.5568, 0.5583], ["O", 0.0467, 0.5783, 0.7962], ["O", 0.4212, 0.367, 0.9742], ["Ti", 0.5346, 0.0876, 0.6676], ["O", 0.9345, 0.3716, 0.7939], ["O", 0.8134, 0.596, 0.9328], ["O", 0.7716, 0.1752, 0.5636], ["O", 0.0045, 0.6918, 0.5918], ["O", 0.145, 0.1657, 0.8806], ["Ti", 0.7119, 0.6911, 0.8415], ["Ti", 0.4764, 0.4009, 0.5674], ["Ti", 0.9884, 0.7553, 0.5364], ["O", 0.1668, 0.4416, 0.8533], ["O", 0.314, 0.4046, 0.5866], ["O", 0.9891, 0.1156, 0.5184], ["O", 0.5782, 0.5004, 0.7012], ["O", 0.8369, 0.6656, 0.5423], ["O", 0.4268, 0.0896, 0.7374], ["Ti", 0.897, 0.5216, 0.8064], ["Ti", 0.6615, 0.6142, 0.7471], ["O", 0.0677, 0.616, 0.9053], ["O", 0.3551, 0.6001, 0.8401], ["O", 0.4646, 0.7919, 0.9364], ["Ti", 0.7367, 0.2453, 0.9329], ["Ti", 0.7131, 0.9504, 0.8869], ["O", 0.9508, 0.1144, 0.8184], ["O", 0.5677, 0.2557, 0.9042], ["O", 0.5685, 0.678, 0.8656], ["O", 0.6608, 0.5977, 0.4992], ["Ti", 0.05, 0.6024, 0.6387], ["O", 0.2746, 0.9366, 0.9468], ["O", 0.1968, 0.5017, 0.9437], ["O", 0.3784, 0.0973, 0.6378], ["O", 0.6318, 0.4161, 0.5453], ["O", 0.7015, 0.1026, 0.899], ["O", 0.812, 0.9667, 0.8384], ["O", 0.5275, 0.5852, 0.7764], ["O", 0.6832, 0.7296, 0.7875], ["Ti", 0.4202, 0.2161, 0.7739], ["Ti", 0.3089, 0.9784, 0.737], ["O", 0.8961, 0.8035, 0.9698], ["O", 0.1407, 0.6811, 0.9797], ["O", 0.6323, 0.1486, 0.5012], ["O", 0.2872, 0.9356, 0.5803], ["Ti", 0.4299, 0.6788, 0.8902], ["O", 0.065, 0.6779, 0.4963], ["O", 0.3307, 0.2864, 0.7284], ["O", 0.5015, 0.9349, 0.683], ["Ti", 0.0314, 0.149, 0.9197], ["O", 0.0117, 0.892, 0.6593], ["O", 0.1803, 0.5007, 0.5194], ["O", 0.827, 0.3736, 0.9645], ["O", 0.8487, 0.4151, 0.5021], ["O", 0.678, 0.6484, 0.6181], ["Ti", 0.8712, 0.2352, 0.7894], ["O", 0.6144, 0.077, 0.6195], ["O", 0.9666, 0.02, 0.8903], ["O", 0.8962, 0.6156, 0.656], ["O", 0.2178, 0.0818, 0.7112], ["O", 0.2934, 0.4874, 0.7778], ["Ti", 0.4557, 0.3835, 0.703], ["O", 0.5014, 0.2423, 0.5775], ["Ti", 0.4764, 0.3993, 0.9165], ["O", 0.6427, 0.4359, 0.9337], ["O", 0.9335, 0.4636, 0.8727], ["O", 0.4936, 0.0309, 0.5461], ["Ti", 0.5593, 0.5921, 0.6513], ["O", 0.1877, 0.7283, 0.8102], ["Ti", 0.072, 0.4468, 0.8978], ["O", 0.2065, 0.2659, 0.6498], ["Ti", 0.3016, 0.1879, 0.6826], ["O", 0.1919, 0.5626, 0.6119], ["Ti", 0.0971, 0.8132, 0.7], ["O", 0.8758, 0.1732, 0.9429], ["O", 0.4923, 0.3604, 0.7667], ["Ti", 0.2306, 0.4171, 0.6364], ["O", 0.8935, 0.856, 0.505], ["O", 0.0114, 0.9026, 0.8259], ["P", 0.9373, 0.0001, 0.8424], ["Ti", 0.7544, 0.5027, 0.536], ["O", 0.627, 0.7182, 0.7043], ["O", 0.6574, 0.1814, 0.9815], ["Ti", 0.2055, 0.5566, 0.8151], ["O", 0.443, 0.6947, 0.662], ["O", 0.4395, 0.5474, 0.9216], ["Ti", 0.3649, 0.0786, 0.5768], ["O", 0.5154, 0.4744, 0.6188], ["O", 0.5718, 0.9536, 0.8686], ["O", 0.2608, 0.7252, 0.5598], ["O", 0.8869, 0.6905, 0.8233], ["P", 0.1699, 0.6325, 0.9354], ["O", 0.2939, 0.8705, 0.5035], ["O", 0.0466, 0.3165, 0.9304], ["Ti", 0.2876, 0.1984, 0.8656], ["O", 0.3705, 0.0691, 0.876], ["O", 0.6671, 0.6802, 0.9837], ["O", 0.6532, 0.1347, 0.7031], ["O", 0.7127, 0.9124, 0.9476], ["Ti", 0.7846, 0.4734, 0.899], ["Ti", 0.8265, 0.6692, 0.609], ["O", 0.2379, 0.8626, 0.706], ["O", 0.7969, 0.5437, 0.7614], ["Ti", 0.3937, 0.9277, 0.9144]]}, "structure_after_r2scan": {"lattice_angstrom": [[11.81, 0.0, 0.0], [0.0, 11.81, 0.0], [0.0, 0.0, 30.996]], "sites_fractional": [["In", 0.9741, 0.9844, 0.471], ["In", 0.2843, 0.2573, 0.4858], ["In", 0.0183, 0.4948, 0.4782], ["In", 0.2217, 0.7413, 0.4625], ["In", 0.5076, 0.0101, 0.4751], ["In", 0.7429, 0.2593, 0.4814], ["In", 0.5086, 0.509, 0.4756], ["In", 0.7632, 0.7316, 0.4785], ["P", 0.134, 0.3557, 0.4338], ["P", 0.3732, 0.1225, 0.4292], ["P", 0.111, 0.8839, 0.4214], ["P", 0.3701, 0.6215, 0.4277], ["P", 0.6249, 0.3768, 0.4272], ["P", 0.8609, 0.1294, 0.4291], ["P", 0.6274, 0.8646, 0.4345], ["P", 0.8845, 0.6139, 0.4266], ["In", 0.9982, 0.2458, 0.3829], ["In", 0.2514, 0.0029, 0.3799], ["In", 0.9931, 0.7449, 0.3788], ["In", 0.2445, 0.4907, 0.382], ["In", 0.5004, 0.2494, 0.3821], ["In", 0.7438, 0.9963, 0.3823], ["In", 0.4994, 0.7499, 0.382], ["In", 0.7504, 0.4986, 0.3811], ["P", 0.125, 0.125, 0.3334], ["P", 0.375, 0.375, 0.3334], ["P", 0.125, 0.625, 0.3334], ["P", 0.375, 0.875, 0.3334], ["P", 0.625, 0.125, 0.3334], ["P", 0.875, 0.375, 0.3334], ["P", 0.625, 0.625, 0.3334], ["P", 0.875, 0.875, 0.3334], ["In", 0.0, 0.0, 0.2858], ["In", 0.25, 0.25, 0.2858], ["In", 0.0, 0.5, 0.2858], ["In", 0.25, 0.75, 0.2858], ["In", 0.5, 0.0, 0.2858], ["In", 0.75, 0.25, 0.2858], ["In", 0.5, 0.5, 0.2858], ["In", 0.75, 0.75, 0.2858], ["P", 0.125, 0.375, 0.2381], ["P", 0.375, 0.125, 0.2381], ["P", 0.125, 0.875, 0.2381], ["P", 0.375, 0.625, 0.2381], ["P", 0.625, 0.375, 0.2381], ["P", 0.875, 0.125, 0.2381], ["P", 0.625, 0.875, 0.2381], ["P", 0.875, 0.625, 0.2381], ["In", 0.0, 0.25, 0.1905], ["In", 0.25, 0.0, 0.1905], ["In", 0.0, 0.75, 0.1905], ["In", 0.25, 0.5, 0.1905], ["In", 0.5, 0.25, 0.1905], ["In", 0.75, 0.0, 0.1905], ["In", 0.5, 0.75, 0.1905], ["In", 0.75, 0.5, 0.1905], ["P", 0.125, 0.125, 0.1429], ["P", 0.375, 0.375, 0.1429], ["P", 0.125, 0.625, 0.1429], ["P", 0.375, 0.875, 0.1429], ["P", 0.625, 0.125, 0.1429], ["P", 0.875, 0.375, 0.1429], ["P", 0.625, 0.625, 0.1429], ["P", 0.875, 0.875, 0.1429], ["In", 0.9934, 0.0079, 0.0954], ["In", 0.2477, 0.2484, 0.0945], ["In", 0.003, 0.4967, 0.0959], ["In", 0.2541, 0.7489, 0.0944], ["In", 0.4961, 0.0013, 0.0954], ["In", 0.7544, 0.2477, 0.0958], ["In", 0.4988, 0.5046, 0.097], ["In", 0.7527, 0.7482, 0.0935], ["P", 0.1227, 0.3727, 0.0439], ["P", 0.3717, 0.1241, 0.0448], ["P", 0.1263, 0.8839, 0.0514], ["P", 0.3861, 0.6283, 0.0439], ["P", 0.6359, 0.3893, 0.0535], ["P", 0.8799, 0.1366, 0.0439], ["P", 0.6276, 0.8869, 0.0474], ["P", 0.8724, 0.6086, 0.0474], ["In", 0.9689, 0.2943, 0.9901], ["In", 0.2216, 0.0181, 0.9991], ["In", 0.0156, 0.7358, 0.0125], ["In", 0.287, 0.4663, 0.005], ["In", 0.5188, 0.2537, 0.011], ["In", 0.7358, 0.0269, 0.9977], ["In", 0.526, 0.7485, 0.9981], ["In", 0.7262, 0.5063, 0.9913], ["O", 0.1257, 0.6682, 0.68], ["Ti", 0.6124, 0.1307, 0.559], ["P", 0.9196, 0.9262, 0.6345], ["O", 0.4868, 0.2393, 0.6722], ["P", 0.2384, 0.8434, 0.5469], ["O", 0.1073, 0.8589, 0.5449], ["O", 0.5382, 0.4253, 0.844], ["O", 0.8552, 0.8241, 0.6167], ["O", 0.4376, 0.795, 0.7561], ["O", 0.791, 0.8089, 0.8819], ["O", 0.2813, 0.6923, 0.9105], ["O", 0.0562, 0.4286, 0.6405], ["O", 0.7408, 0.2645, 0.7984], ["O", 0.0395, 0.8015, 0.7465], ["Ti", 0.3499, 0.8077, 0.8069], ["O", 0.4245, 0.5428, 0.5354], ["Ti", 0.5454, 0.0988, 0.8841], ["O", 0.3456, 0.4391, 0.6694], ["Ti", 0.8122, 0.1403, 0.6838], ["O", 0.8465, 0.2511, 0.644], ["O", 0.9848, 0.2848, 0.5757], ["O", 0.5074, 0.031, 0.9363], ["Ti", 0.9231, 0.1449, 0.5637], ["O", 0.36, 0.3012, 0.8949], ["O", 0.8361, 0.4759, 0.5886], ["O", 0.2848, 0.1513, 0.5404], ["O", 0.0917, 0.1096, 0.9694], ["O", 0.8875, 0.1852, 0.7305], ["Ti", 0.7842, 0.7629, 0.9411], ["O", 0.427, 0.35, 0.5004], ["Ti", 0.0483, 0.7605, 0.8019], ["O", 0.3025, 0.2146, 0.8079], ["O", 0.7851, 0.5281, 0.8352], ["O", 0.4029, 0.83, 0.861], ["O", 0.9394, 0.0136, 0.5984], ["O", 0.2994, 0.9422, 0.7881], ["O", 0.5325, 0.184, 0.8249], ["Ti", 0.5055, 0.7844, 0.7016], ["Ti", 0.4689, 0.5003, 0.7977], ["Ti", 0.9236, 0.3683, 0.6172], ["O", 0.7592, 0.3369, 0.8778], ["Ti", 0.6306, 0.3017, 0.8388], ["O", 0.853, 0.9891, 0.6699], ["Ti", 0.2755, 0.5485, 0.5546], ["O", 0.0787, 0.5831, 0.7896], ["O", 0.4125, 0.3643, 0.9761], ["Ti", 0.5436, 0.0815, 0.6647], ["O", 0.9457, 0.3785, 0.7865], ["O", 0.8002, 0.6124, 0.9111], ["O", 0.7746, 0.1771, 0.5502], ["O", 0.0132, 0.6712, 0.588], ["O", 0.1535, 0.158, 0.8808], ["Ti", 0.7471, 0.6833, 0.8494], ["Ti", 0.4766, 0.3855, 0.5581], ["Ti", 0.9888, 0.7484, 0.5348], ["O", 0.2033, 0.4549, 0.8521], ["O", 0.317, 0.3903, 0.58], ["O", 0.9969, 0.1051, 0.5182], ["O", 0.5779, 0.4762, 0.6904], ["O", 0.8397, 0.6591, 0.5411], ["O", 0.4472, 0.0886, 0.7401], ["Ti", 0.9245, 0.5329, 0.7976], ["Ti", 0.7021, 0.6498, 0.752], ["O", 0.0822, 0.6104, 0.9081], ["O", 0.3895, 0.6183, 0.8321], ["O", 0.4788, 0.7874, 0.9355], ["Ti", 0.7311, 0.2599, 0.9323], ["Ti", 0.7428, 0.9667, 0.8819], ["O", 0.9746, 0.1282, 0.8153], ["O", 0.5745, 0.2567, 0.899], ["O", 0.599, 0.6747, 0.8683], ["O", 0.6616, 0.5933, 0.4983], ["Ti", 0.0612, 0.5928, 0.6364], ["O", 0.2861, 0.9372, 0.9468], ["O", 0.2217, 0.5043, 0.9435], ["O", 0.3867, 0.0896, 0.6339], ["O", 0.6373, 0.3965, 0.536], ["O", 0.7154, 0.1165, 0.8967], ["O", 0.8277, 0.9842, 0.8294], ["O", 0.5729, 0.5772, 0.77], ["O", 0.7162, 0.7434, 0.796], ["Ti", 0.4237, 0.2143, 0.7738], ["Ti", 0.3449, 0.9643, 0.7319], ["O", 0.916, 0.7856, 0.9627], ["O", 0.1634, 0.6851, 0.9792], ["O", 0.6204, 0.1336, 0.4974], ["O", 0.2874, 0.9242, 0.5806], ["Ti", 0.4544, 0.677, 0.8883], ["O", 0.0643, 0.6764, 0.4932], ["O", 0.335, 0.2764, 0.7264], ["O", 0.4897, 0.934, 0.6859], ["Ti", 0.0362, 0.1533, 0.9192], ["O", 0.0344, 0.8897, 0.6535], ["O", 0.1769, 0.4976, 0.5177], ["O", 0.8422, 0.4041, 0.9543], ["O", 0.8539, 0.4173, 0.4999], ["O", 0.6889, 0.6375, 0.6188], ["Ti", 0.8859, 0.2406, 0.785], ["O", 0.6209, 0.0651, 0.6156], ["O", 0.9629, 0.0293, 0.8872], ["O", 0.9081, 0.5996, 0.654], ["O", 0.2437, 0.0616, 0.7072], ["O", 0.32, 0.4976, 0.7727], ["Ti", 0.4615, 0.371, 0.7007], ["O", 0.5046, 0.2289, 0.5727], ["Ti", 0.4782, 0.3899, 0.9213], ["O", 0.6275, 0.399, 0.9482], ["O", 0.9735, 0.4588, 0.8676], ["O", 0.4928, 0.0149, 0.5445], ["Ti", 0.5633, 0.5709, 0.6447], ["O", 0.2091, 0.7337, 0.8125], ["Ti", 0.109, 0.4467, 0.8973], ["O", 0.2112, 0.2528, 0.6465], ["Ti", 0.3101, 0.179, 0.6793], ["O", 0.2053, 0.5528, 0.6101], ["Ti", 0.1197, 0.8121, 0.6965], ["O", 0.8834, 0.1948, 0.9409], ["O", 0.5009, 0.3566, 0.7633], ["Ti", 0.2387, 0.4027, 0.6311], ["O", 0.8935, 0.8497, 0.5035], ["O", 0.0305, 0.9166, 0.8231], ["P", 0.9529, 0.0131, 0.8376], ["Ti", 0.7551, 0.4959, 0.5336], ["O", 0.6514, 0.738, 0.7075], ["O", 0.6618, 0.1837, 0.9798], ["Ti", 0.2294, 0.5638, 0.8106], ["O", 0.4627, 0.6836, 0.6614], ["O", 0.4552, 0.5409, 0.917], ["Ti", 0.3661, 0.0668, 0.5747], ["O", 0.5198, 0.47, 0.6058], ["O", 0.6026, 0.9612, 0.8624], ["O", 0.2629, 0.7174, 0.5545], ["O", 0.9246, 0.6927, 0.8241], ["P", 0.1895, 0.6341, 0.9351], ["O", 0.2901, 0.8719, 0.5024], ["O", 0.0692, 0.3208, 0.9299], ["Ti", 0.2971, 0.1868, 0.8653], ["O", 0.3855, 0.0587, 0.8735], ["O", 0.6814, 0.6784, 0.9781], ["O", 0.6675, 0.1256, 0.6976], ["O", 0.7354, 0.9206, 0.9443], ["Ti", 0.8353, 0.4712, 0.8914], ["Ti", 0.8367, 0.6559, 0.6079], ["O", 0.2642, 0.8448, 0.7039], ["O", 0.8395, 0.5743, 0.7518], ["Ti", 0.4057, 0.9256, 0.9147]]}, "definitions": "The barrier for holes is the channel's valence edge less the insulator's, and that for electrons is the insulator's conduction edge less the channel's. By our own rule, the glass's valence edge passes over one filled level for every 20 anions, which in oxides usually puts it 0.2 to 0.7 eV under the highest, and with nitrogen can put it further. Its conduction edge passes over up to as many empty levels that are spread over fewer than ten atoms.", "run_times": ["r²SCAN and HSE06 on the channel's crystal in our DFT code (8 atoms): 28 s on 16 vCPUs (AMD EPYC).", "melt, quench and vibrations of the glass with PET-MAD, 6 runs (107 atoms): 1,741 to 2,108 s each on 4 vCPUs (AMD EPYC).", "r²SCAN relaxation of the glass in our DFT code, 6 runs (107 atoms): 352 to 681 s each on 16 vCPUs (AMD EPYC, Intel Xeon).", "levels of the glass in our DFT code, once with HSE06 and twice with dielectric-dependent PBE0, 6 runs (107 atoms): 315 to 547 s each on 16 vCPUs (AMD EPYC, Intel Xeon).", "melt and quench of the insulator on the channel with PET-MAD, 10 runs (234 atoms): 534 to 1,505 s each on 16 vCPUs (AMD EPYC, Intel Xeon).", "r²SCAN relaxation of the stack in our DFT code, 10 runs (234 atoms): 220 to 837 s each on 16 vCPUs (AMD EPYC, Intel Xeon)."]}